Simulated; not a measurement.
{"formula": "Rb2HgNbBr6", "space_group": "R-3m", "property": "a calculation that gave no result", "of": {"calculation": "magnetocrystalline anisotropy", "settings": {"functional": "r2SCAN", "self-consistent": false}}, "method": {"name": "magnetocrystalline anisotropy, for the crystal as relaxed in r²SCAN+rVV10", "program": "dft"}, "notes": ["The remaining notes are on the crystal's structure and ground state.", "Without a U, the gap in r²SCAN+rVV10 of a compound with moments on an open d shell can be several times too narrow.", "r²SCAN+rVV10 can choose the wrong magnetic order, or give one to a crystal that really has none."], "caution": "The crystal's structure or ground state is in some doubt; see the notes after the results.", "structure": {"cell": {"a": 7.367, "c": 53.195}, "sites": [["Rb", "6c", 0, 0, 0.1416], ["Rb", "6c", 0, 0, 0.3087], ["Hg", "6c", 0, 0, 0.4162], ["Nb", "3a", 0, 0, 0], ["Nb", "3b", 0, 0, 0.5], ["Br", "18h", 0.1639, 0.8361, 0.0284], ["Br", "18h", 0.1641, 0.8359, 0.4716]], "relaxed_in": "r²SCAN+rVV10", "starting_structure": "a calculated one from the Alexandria database"}, "ground_state": {"method": "r²SCAN+rVV10", "program": "dft", "energy_above_hull_meV_per_atom": 113, "magnetic_order": "ferromagnetic", "kind_of_order_is_decided_in_this_method": false}, "notes_on_the_results": {"notes": ["The anisotropy is not settled, since second variation couldn't be solved, and self-consistent runs alone aren't made for an order of so low a symmetry. The finest k-mesh has 30 points, with a smearing of 0.05 eV.", "The remaining notes are on the crystal's structure and ground state.", "The crystal's strongest bonds, judged by their lengths, formed layers before its relaxation, and now form a three-dimensional network.", "The magnetic order is undecided, since the lowest states are too close to rank with confidence. The spins lie 7.3 Å or more apart and hardly couple, so they would be paramagnetic at all but the lowest temperatures.", "A distortion to a lower symmetry strains the crystal by up to 2.4% and shifts atoms by up to 0.10 Å, which is averaged out in the structure that is given."]}, "run_times": {"this_calculation": ["r²SCAN single point with force-theorem magnetic anisotropy, stopped by an error (20 atoms, 30 k-points, spin-polarised): 92 s on 16 vCPUs (AMD EPYC).", "r²SCAN single point (20 atoms, 30 k-points, spin-polarised): 21 s on 16 vCPUs (AMD EPYC).", "pymatgen, Ewald sums of magnetic dipoles: 1 s on 4 vCPUs (AMD EPYC).", "Together these used 30 vCPU-minutes."]}}